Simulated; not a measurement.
{"formula": "Yb2Ni3B6", "space_group": "Cmmm", "property": "relaxed structure and formation energy", "method": {"name": "r²SCAN", "program": "our DFT code", "known_error": "On alloys and other crystals with few anions or none in our tests, it missed measured formation enthalpies by 0.05 eV per atom and volumes by 1.5% on average."}, "notes": ["A learned potential took the relaxation's first steps, and DFT finished it. No distortion of lower symmetry was looked for, except any that an order of spins or orbitals brings, so the crystal may be unstable against one.", "The values with spin–orbit coupling rest on a further run, with no atom moved and the spins started along c. All the others leave it out. In our tests on six compounds, our DFT code and VASP differed by 0.01 eV per atom on average in the coupling's effect on the formation energy.", "The hull is built from a list of measured and predicted phases of these elements, in the same method. Most of those were relaxed by a learned potential and then loosely by DFT, which in a few left the potential's cell as it was.", "In our tests the cohesive energies of 22 transition metals missed by 0.4 eV per atom on average, and a compound carries its elements' errors in proportion.", "The states at the Fermi level are averaged over about 0.1 eV.", "A label such as Ni1 counts that element's sites, in the structure's order.", "The formation energy is relative to fcc Yb, ferromagnetic fcc Ni and α-rhombohedral B.", "Our list of phases has no other structure of this formula, so none was compared.", "r²SCAN binds trivalent Yb too weakly, by about 0.6 eV for each Yb atom beyond its usual error, and divalent YbCl₂ by 0.4, in our tests against measurement. It also puts Yb's filled 4f levels too high, which narrows the gap of a compound of divalent Yb or closes it."], "caution": "Some of these results are doubtful; see the notes after them.", "structure": {"cell": {"a": 7.638, "b": 8.638, "c": 3.411}, "sites": [["Yb", "4i", 0, 0.2233, 0], ["Ni", "2c", 0.5, 0, 0.5], ["Ni", "4g", 0.2763, 0, 0], ["B", "4h", 0.1136, 0, 0.5], ["B", "8q", 0.2352, 0.35, 0.5]], "relaxed_in": "r²SCAN", "before_relaxation": {"source": "a measured one from the Crystallography Open Database", "space_group": "Cmmm", "cell": {"a": 7.627, "b": 8.604, "c": 3.443}, "sites": [["Yb", "4i", 0, 0.226, 0], ["Ni", "2c", 0.5, 0, 0.5], ["Ni", "4g", 0.264, 0, 0], ["B", "4h", 0.124, 0, 0.5], ["B", "8q", 0.234, 0.343, 0.5]]}}, "values": {"formation_energy_eV_per_atom": -0.527, "energy_above_hull_meV_per_atom": 15, "cohesive_energy_eV_per_atom": 5.54, "band_gap_eV": 0.0, "states_at_fermi_level_per_eV_per_atom": 0.89, "unenhanced_sommerfeld_coefficient_mJ_per_K2_per_mol_of_atoms": 2.09, "density_g_per_cm3": 8.66, "volume_Å3_per_atom": 10.23, "magnetic_order": "antiferromagnetic", "kind_of_order_is_decided_in_this_method": false, "net_moment_μB_per_formula_unit": 0.0, "formation_energy_with_spin_orbit_eV_per_atom": -0.547, "band_gap_with_spin_orbit_eV": 0.0, "states_at_fermi_level_with_spin_orbit_per_eV_per_atom": 1.31, "dimensions_of_bonding": 3, "is_polar": false, "nearest_neighbours_Å": {"B–B": 1.74, "Ni–B": 2.11, "Yb–B": 2.71}, "neighbours": {"Yb": "12 B (4 at 2.71 and 8 at 2.72 Å), 6 Ni (2 at 2.86 and 4 at 2.94 Å) and 2 Yb at 3.41 Å", "Ni1": "4 B at 2.22 Å, 4 Ni at 2.41 Å and 4 Yb at 2.94 Å [2 more B at 2.95 Å]", "Ni2": "6 B (2 at 2.11 and 4 at 2.14 Å), 2 Ni at 2.41 Å and 4 Yb (2 at 2.86 and 2 at 2.94 Å)", "B1": "3 B at 1.74 Å, 2 Ni at 2.11 Å and 4 Yb at 2.72 Å", "B2": "2 B at 1.74 Å (131° apart), 3 Ni (2 at 2.14 and 1 at 2.22 Å) and 4 Yb (2 at 2.71 and 2 at 2.72 Å)"}, "lowest_mixture_of_other_formulas": [{"formula": "YbNiB4", "space_group": "I4/mmm", "share_of_atoms": 0.545, "formation_energy_eV_per_atom": -0.554, "structure_is_by_analogy": true}, {"formula": "YbNi2B2", "space_group": "C2/c", "share_of_atoms": 0.455, "formation_energy_eV_per_atom": -0.527, "structure_is_by_analogy": true}], "energy_above_that_mixture_meV_per_atom": 15}, "measured": ["Measured at an unlisted temperature: a = 7.627 Å, b = 8.604 Å and c = 3.443 Å (Izvestiya Akademii Nauk SSSR, Neorganicheskie Materialy 27, 630, 1991; COD 1511634). The relaxed volume is 0.4% smaller. In the measured cell, the relaxed fractional coordinates put every atom within 0.10 Å of its measured place. One B atom's 2 nearest Ni in the measured crystal lie at a mean of 2.03 Å, and in the relaxed one the same atoms lie at a mean of 2.11 Å. One B atom's 2 nearest B in the measured crystal lie at a mean of 1.68 Å, and in the relaxed one the same atoms lie at a mean of 1.74 Å. Either the calculation or the measurement may be at fault, since published coordinates are often much less sure than the cell.", "Measured: volume 10.27 Å³/atom (diffraction)."], "notes_on_the_results": {"notes": ["The YbNiB₄ in the mixture lies 30 meV per atom below a measured form, which is in space group Pbam (COD 8102895).", "The relaxed crystal is itself among the listed phases, one from the Materials Project, and the Materials Project or the COD lists a sample in its space group.", "The magnetic order is undecided, since the lowest states are too close to rank with confidence. DFT often gives a metal weak moments that the real one lacks, so this one's may not be real.", "Spin–orbit coupling's change in the states at the Fermi level is so large that it may come from a sharp peak in the density of states, and is then unreliable.", "Spin–orbit coupling takes its largest spin moment from 0.44 to 0.25 μB."]}, "run_times": {"relaxation_and_ground_state": ["Our DFT code, r²SCAN single point, 6 runs (11 atoms): from 14 s (288 k-points, light settings) to 2.0 min (288 k-points, spin-polarised, light settings) on 4 vCPUs (AMD EPYC), summing to 6.3 min.", "Our DFT code, r²SCAN single point, 12 runs (spin-polarised): from 16 s (22 atoms, 144 k-points, light settings) to 4.0 min (22 atoms, 162 k-points, light settings) on 16 vCPUs (AMD EPYC), summing to 12 min.", "Our DFT code, r²SCAN relaxation (11 atoms, 350 k-points, spin-polarised, 7 steps): 2.2 min on 16 vCPUs (AMD EPYC).", "Our DFT code, r²SCAN single point with band energies (22 atoms, 392 k-points, bands at 188 k-points, spin-polarised): 97 s on 16 vCPUs (AMD EPYC).", "Our DFT code, r²SCAN single point with density of states (22 atoms, 108 k-points, 864-point k-mesh for the density of states, spin-polarised): 74 s on 16 vCPUs (AMD EPYC).", "Our DFT code, r²SCAN+SOC single point with density of states (22 atoms, 108 k-points, 864-point k-mesh for the density of states): 12 min on 16 vCPUs (AMD EPYC).", "Together these used 8.2 vCPU-hours."]}}